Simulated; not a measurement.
{"material": "amorphous Ta₃₆Bi₁₄Te₅₀ oxide", "nominal_atomic_percent": {"Bi": 4.5, "O": 67.85, "Ta": 11.58, "Te": 16.08}, "how_its_cells_were_made": "The learned potential PET-MAD-S 1.6 cooled 6 melts of about 100 atoms (starting temperature 3700 to 4200 K) at 80 to 92 K/ps, with its pressure corrected to DFT's, to 45% of their starting temperature, and then to 300 K in a few ps. VASP, in r²SCAN+rVV10 without spin, then relaxed each glass's atoms and volume at 0 K. Springs kept the hot anions from pairing. So fast a quench leaves more disorder than a real glass has, and the composition may really crystallise or unmix.", "cell": "Number 2 of 6. One cell's values scatter about the glass's.", "atoms_in_the_cell": {"Bi": 5, "O": 67, "Ta": 11, "Te": 16}, "structure": {"method": "A learned potential's quench, last relaxed in r²SCAN+rVV10 by our DFT code.", "cubic_cell_side_angstrom": 11.378, "positions_angstrom": {"Bi": [[5.63, 8.4, 8.99], [1.63, 2.46, 9.3], [11.09, 5.97, 0.08], [1.98, 10.43, 1.32], [5.37, 9.1, 2.55]], "O": [[5.0, 8.86, 6.9], [8.94, 8.68, 1.71], [11.18, 3.92, 6.1], [5.7, 2.19, 6.85], [3.27, 8.63, 1.73], [9.39, 5.7, 1.97], [2.0, 3.21, 11.27], [8.11, 3.48, 8.56], [11.03, 1.8, 10.47], [3.95, 6.38, 6.48], [6.36, 3.02, 10.51], [8.29, 2.64, 6.02], [7.75, 9.04, 10.37], [8.94, 0.98, 9.23], [1.43, 7.56, 7.79], [8.05, 5.42, 6.69], [8.62, 11.23, 0.4], [1.08, 0.15, 6.08], [5.97, 4.68, 8.41], [5.31, 3.52, 1.66], [10.13, 6.54, 8.28], [1.03, 7.5, 0.95], [10.9, 10.54, 0.47], [3.09, 2.53, 2.42], [9.51, 1.52, 2.43], [10.61, 7.6, 3.49], [5.97, 4.52, 5.47], [9.9, 9.76, 9.27], [8.25, 7.94, 4.73], [4.71, 7.96, 4.25], [9.01, 4.57, 10.57], [9.33, 11.29, 6.8], [10.74, 3.4, 1.28], [2.66, 9.66, 8.18], [6.15, 10.45, 4.06], [10.44, 2.17, 7.7], [2.06, 4.62, 7.8], [3.9, 11.35, 5.57], [5.39, 1.71, 3.99], [1.61, 5.06, 1.9], [3.84, 2.68, 9.09], [9.73, 3.71, 4.07], [9.84, 8.62, 6.87], [4.32, 1.63, 0.14], [0.8, 1.19, 1.53], [2.44, 4.71, 4.93], [6.55, 1.06, 1.43], [10.03, 10.01, 4.52], [0.84, 3.08, 3.69], [6.83, 7.36, 2.26], [6.33, 5.56, 0.08], [10.03, 7.71, 10.66], [4.21, 6.1, 1.78], [7.86, 5.66, 3.96], [0.49, 6.24, 6.06], [3.63, 7.53, 9.73], [4.94, 10.37, 9.66], [7.71, 6.65, 9.31], [8.72, 2.23, 11.35], [1.03, 10.02, 3.18], [7.53, 8.7, 7.68], [11.14, 4.2, 9.12], [2.32, 0.34, 9.9], [1.12, 6.33, 9.8], [1.88, 7.26, 3.78], [2.59, 2.4, 6.41], [3.84, 11.32, 2.23]], "Ta": [[7.25, 4.95, 9.85], [0.45, 5.83, 7.93], [9.7, 3.0, 9.55], [9.02, 8.06, 8.67], [10.37, 1.0, 0.79], [1.42, 3.11, 1.83], [4.77, 1.6, 2.11], [6.85, 3.6, 6.96], [8.73, 7.18, 2.95], [2.41, 6.91, 2.08], [9.28, 9.36, 0.02]], "Te": [[2.27, 1.09, 5.08], [8.62, 9.62, 5.81], [7.21, 1.04, 11.02], [10.12, 2.33, 5.7], [3.42, 4.35, 6.52], [3.6, 11.23, 8.62], [0.24, 8.88, 4.47], [4.42, 3.35, 10.75], [9.11, 3.48, 2.33], [1.93, 8.22, 9.5], [5.76, 0.42, 5.33], [0.53, 4.94, 4.57], [5.92, 5.35, 1.95], [3.64, 8.13, 5.83], [10.36, 0.09, 8.34], [6.91, 6.26, 5.5]]}}, "density": {"method": "The volume that VASP's r²SCAN+rVV10 gave after the learned potential's quench.", "known_error": "It was 4% from the measured density (root mean square) in 45 oxide glasses and dense films.", "g_per_cm3": 6.93}, "thermal_conductivity": {"method": "Calculated by the harmonic theory of Allen and Feldman, in r²SCAN+rVV10 without spin, by our plane-wave PAW DFT code. That relaxed the cell's atoms again at its volume, to 0.003 eV/Å, and found its force constants by perturbation theory, at 500 eV and Γ. They were interpolated to 4×4×4 wavevectors, with the long-ranged forces of the Born charges. A mode's diffusivity sums its couplings to the others by the heat flux, and we gave that sum's delta function a Gaussian's standard deviation of 0.97 meV, which is four spacings of the lower half of the modes. The modes have Bose–Einstein statistics, and the structure is frozen at every temperature. Anharmonicity, the long free paths of sound waves, any electrons' heat and a film's interfaces are left out.", "known_error": "It usually reads low, and it failed its check on films. For about 55 bulk oxide glasses at room temperature, it gave a median 0.8 of the measured value, and 0.65 to 1.1 for eight in ten. About a quarter of those were measured as diffusivities, which we multiplied by our own heat capacities. For 19 oxide and nitride films the median was 0.8 too, but that range was 0.5 to 1.6, and it predicted the changes between one laboratory's films no better than assuming none. In–Zn and In–Ga–Zn oxides read 0.45 to 0.75, and no oxide of Hf or Zr could be checked. Other temperatures are nearly unchecked, and the cold values can be much lower still, as Si₃N₄'s was at 100 K.", "at_300_k_w_per_m_k": 0.59, "along_x_y_and_z_at_300_k_w_per_m_k": [0.545, 0.686, 0.54], "by_temperature_w_per_m_k": {"100 K": 0.319, "150 K": 0.422, "200 K": 0.496, "250 K": 0.551, "300 K": 0.59, "400 K": 0.641, "500 K": 0.67, "600 K": 0.688}}, "dielectric_response": {"method": "Perturbation theory in r²SCAN+rVV10 by our DFT code, on a shifted 2×2×2 mesh, with the ions' part from the harmonic modes at Γ. One soft mode can dominate that part in a cell.", "known_error": "These weren't themselves checked against measurements. In 356 oxide cells both constants were a median 2% above those of a method in VASP, whose static constant erred by about 25% against measured oxides. That one was 1.6 to 1.8 times too high for five of nine films with much La or Zr, and only 0.4 to 0.6 of the four highest measured constants, those of Nb₂O₅, SrTa₂O₆, LaLuO₃ and a bismuth borate.", "electronic_dielectric_constant": 4.73, "static_dielectric_constant": 25.8, "mean_born_charges_e": {"Bi": 4.67, "O": -2.44, "Ta": 6.41, "Te": 4.36}}, "run_times": ["r²SCAN+rVV10 relaxation, perturbation theory with a field and Allen–Feldman sums in our DFT code (99 atoms): 608 s on 16 vCPUs (AMD EPYC)."]}